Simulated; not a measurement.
{"formula": "Ba4ZnGa3", "space_group": "Pmm2", "property": "phonon-limited electrical resistivity", "method": {"name": "An attempt at harmonic phonons and their coupling to each spin's electrons by linear response in PBEsol, without spin–orbit coupling", "program": "dft", "known_error": "It leaves out magnons and disorder of the spins, and in our tests it gave 0.24 to 0.79 times the measured resistivities of seven magnets that are ordered at 300 K, and Fe's current a polarisation of 21%, against 77% measured in a film (arXiv:2412.20531)."}, "notes": ["It's in PBEsol since we don't run r²SCAN's linear response on magnets."], "caution": "The crystal's structure or ground state is in some doubt; see the notes after the results.", "values": {"resistivity_300K_microohm_cm": null}, "structure": {"cell": {"a": 4.606, "b": 5.376, "c": 11.168}, "sites": [["Ba", "1a", 0, 0, 0], ["Ba", "1b", 0, 0.5, 0.4975], ["Ba", "1c", 0.5, 0, 0.7029], ["Ba", "1d", 0.5, 0.5, 0.2025], ["Zn", "1a", 0, 0, 0.3116], ["Ga", "1b", 0, 0.5, 0.8007], ["Ga", "1c", 0.5, 0, 0.3927], ["Ga", "1d", 0.5, 0.5, 0.9002]], "relaxed_in": "r²SCAN", "starting_structure": "a calculated one from the Alexandria database"}, "ground_state": {"method": "r²SCAN", "program": "dft", "energy_above_hull_meV_per_atom": 31, "magnetic_order": "ferromagnetic", "kind_of_order_is_decided_in_this_method": false}, "notes_on_the_results": {"notes": ["No value is given. PBEsol loses its moments, so the response would be of another state than the ground state's. Either state may be the real one.", "The remaining notes are on the crystal's structure and ground state.", "The magnetic order is undecided, since the lowest states are too close to rank with confidence. DFT often gives a metal weak moments that the real one lacks, so this one's may not be real."]}, "run_times": {"this_property": ["PBEsol single point, 3 runs (8 atoms): from 23 s (40 k-points, spin-polarised) to 74 s (336 k-points, spin-polarised) on 4 vCPUs (Intel Xeon), summing to 2.2 min.", "PBEsol relaxation (8 atoms, 144 k-points, 6 steps): 41 s on 4 vCPUs (Intel Xeon).", "Together these used 12 vCPU-minutes."]}}